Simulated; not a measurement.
{"formula": "ErIr3B2", "space_group": "P6/mmm", "property": "relaxed structure and formation energy", "method": {"name": "r²SCAN", "program": "our DFT code", "known_error": "On compounds of trivalent lanthanides with 4f in the core in our tests, it missed measured volumes by 1.5% and five formation enthalpies by 0.1 eV per atom on average. Its competing phases and elements may have used one too. Put on one zero, their energies agreed within 0.13 meV per atom in nine of ten, but about one magnetic run in fifty ended in another state."}, "notes": ["A learned potential took the relaxation's first steps, and DFT finished it. No distortion of lower symmetry was looked for, except any that an order of spins or orbitals brings, so the crystal may be unstable against one.", "The values with spin–orbit coupling rest on a further run, with no atom moved. All the others leave it out. In our tests on six compounds, our DFT code and VASP differed by 0.01 eV per atom on average in the coupling's effect on the formation energy.", "The hull is built from a list of measured and predicted phases of these elements, in the same method. Most of those were relaxed by a learned potential and then loosely by DFT, which in a few left the potential's cell as it was.", "The states at the Fermi level are averaged over about 0.1 eV.", "The formation energy is relative to hcp Er (taken without spin, though weak 5d moments would lower it by about 20 meV per atom), fcc Ir and α-rhombohedral B.", "Our list of phases has no other structure of this formula, so none was compared.", "Er is calculated as trivalent, with its 4f electrons held in the core, so their moment and levels are left out. Its PAW file is pslibrary's, regenerated with an added f projector that was set by agreement with VASP.", "Holding 4f in the core leaves false steps in formation energy from one lanthanide to the next. The energy above the hull mostly cancels these steps. A frozen 4f shell overstates the lanthanides' contraction. In our r²SCAN tests against measured cells, insulators' volumes were typically 2% too large with Pr or Nd and 1 to 2% too small with Dy to Tm, against 0.5% too large with Y, La or Lu.", "Its values with spin–orbit coupling are our DFT code's without it, plus the changes that VASP finds in r²SCAN, since our DFT code can't add it with our PAW files that hold 4f electrons in the core."], "values": {"formation_energy_eV_per_atom": -0.772, "energy_above_hull_meV_per_atom": 5, "band_gap_eV": 0.0, "states_at_fermi_level_per_eV_per_atom": 0.3, "unenhanced_sommerfeld_coefficient_mJ_per_K2_per_mol_of_atoms": 0.7, "density_g_per_cm3": 16.01, "volume_Å3_per_atom": 13.24, "magnetic_order_without_4f_moments": "none", "formation_energy_with_spin_orbit_eV_per_atom": -0.751, "band_gap_with_spin_orbit_eV": 0.0, "dimensions_of_bonding": 3, "is_polar": false, "nearest_neighbours_Å": {"Ir–B": 2.21, "Er–Er": 3.12}, "neighbours": {"Er": "2 Er at 3.12 Å, 12 Ir at 3.13 Å and 6 B at 3.13 Å", "Ir": "4 B at 2.21 Å, 6 Ir (4 at 2.71 and 2 at 3.12 Å) and 4 Er at 3.13 Å", "B": "6 Ir at 2.21 Å and 3 Er at 3.13 Å"}, "lowest_mixture_of_other_formulas": [{"formula": "Er2Ir5B4", "space_group": "Fmmm", "share_of_atoms": 0.589, "formation_energy_eV_per_atom": -0.834, "structure_is_from": "OQMD"}, {"formula": "Er2Ir9B6", "space_group": "P6/mmm", "share_of_atoms": 0.304, "formation_energy_eV_per_atom": -0.659, "structure_is_from": "Alexandria"}, {"formula": "Er2Ir6B", "space_group": "Fm-3m", "share_of_atoms": 0.107, "formation_energy_eV_per_atom": -0.8, "structure_is_from": "OQMD"}], "energy_above_that_mixture_meV_per_atom": 5}, "measured": ["Measured at an unlisted temperature, in space group C2/m: a = 5.409 Å, b = 9.379 Å, c = 3.101 Å and β = 91.20° (Ku and Meisner, Journal of the Less Common Metals, 1981; COD 1510668). The relaxed volume is 1.0% larger. The relaxed crystal is more symmetric than the measured one: its cell's shape differs by strains of up to 1.2%.", "Measured on ErIr3B2 (C2/m): density 16.16 g/cm³ (calculated from unit cell, X-ray diffraction).", "Measured on ErB2Ir3 (C2/m): volume 13.11 Å³/atom (diffraction)."], "structure": {"cell": {"a": 5.422, "c": 3.119}, "sites": [["Er", "1a", 0, 0, 0], ["Ir", "3g", 0.5, 0, 0.5], ["B", "2c", "1/3", "2/3", 0]], "relaxed_in": "r²SCAN", "before_relaxation": {"source": "a measured one from the Crystallography Open Database", "space_group": "C2/m", "cell": {"a": 5.409, "b": 9.379, "c": 3.101, "beta": 91.2}, "sites": [["Er", "2a", 0, 0, 0], ["Ir", "2d", 0, 0.5, 0.5], ["Ir", "4f", 0.25, 0.25, 0.5], ["B", "4g", 0, 0.333, 0]]}}, "notes_on_the_results": {"notes": ["The crystal's relaxation began in space group C2/m with 6 atoms in the primitive cell, and ended within 0.03 Å of the higher symmetry of space group P6/mmm.", "No lower state came from starting with parallel spins.", "Its electrons could fill whole bands, but these overlap the next by at least 1.51 eV."]}, "run_times": {"relaxation_and_ground_state": ["Our DFT code, r²SCAN single point, 4 runs (6 atoms): from 6 s (384 k-points, light settings) to 9 s (384 k-points, spin-polarised, light settings) on 4 vCPUs (AMD EPYC), summing to 33 s.", "Our DFT code, r²SCAN relaxation, 2 runs (6 atoms, 6 steps): 11 s (480 k-points) and 15 s (1,080 k-points) on 16 vCPUs (AMD EPYC).", "Our DFT code, r²SCAN single point with band energies (6 atoms, 540 k-points, bands at 429 k-points): 10 s on 16 vCPUs (AMD EPYC)."]}}